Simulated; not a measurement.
{"formula": "SiC", "space_group": "P6_3mc", "property": "second-order optical susceptibility", "method": {"name": "r²SCAN perturbation theory to third order, for the electrons at low frequency with the ions held", "program": "The DFT code, with our own scripts for the figures over directions", "known_error": "In our tests on 17 crystals with gaps over 1.5 eV in r²SCAN, a main entry was typically 15% from the one measured with infrared light and at worst 3 times it, in NaNO₂, and small entries were far rougher."}, "notes": ["The response has local fields but no excitons, and keeps r²SCAN's own gap, which is about 2.5 eV on its k-mesh, though a mesh can miss the band edges.", "d is half of χ⁽²⁾, in Voigt's notation with x along a and z along c. Symmetry, and Kleinman's at low frequency, gives the entries that aren't listed, and all change sign in the inverted crystal.", "A powder's d is Kurtz and Perry's root mean square over orientations, which ignores phase matching. The largest d is a size, without its sign.", "Miller's ratio is the powder's d over the cube of the mean linear susceptibility.", "The remaining notes are on the crystal's structure and ground state.", "The gap in r²SCAN is typically 20 to 30% too narrow, by our tests."], "caution": "The crystal's structure or ground state is in some doubt; see the notes after the results.", "structure": {"cell": {"a": 3.079, "c": 20.137}, "sites": [["Si", "2a", 0, 0, 0], ["Si", "2b", "1/3", "2/3", 0.1249], ["Si", "2b", "1/3", "2/3", 0.3751], ["Si", "2b", "1/3", "2/3", 0.75], ["C", "2a", 0, 0, 0.0938], ["C", "2b", "1/3", "2/3", 0.2186], ["C", "2b", "1/3", "2/3", 0.4688], ["C", "2b", "1/3", "2/3", 0.844]], "relaxed_in": "r²SCAN", "starting_structure": "a measured one from the Crystallography Open Database"}, "values": {"powder_d_pm_per_V": 6.14, "largest_d_with_pump_and_harmonic_polarised_alike_pm_per_V": 11.2, "light_polarised_for_that_d": "along c", "d_pm_per_V": {"d33": 11.2, "d31": -5.65}, "refractive_indices_for_light_polarised": {"across c": 2.557, "along c": 2.588}, "miller_ratio_pm_per_V": 0.035}, "measured": ["Measured on SiC (phase not stated): refractive index 2.68 (at 496 nm, in the basal plane).", "Measured on SiC (α, P63mc): refractive index 2.596 (along c, n_infinity, electronic long-wavelength limit).", "Measured on SiC (carborundum): refractive index 2.654 (at 589 nm, in the basal plane).", "Measured on SiC (phase not stated): refractive index 2.691 (at 589 nm, along c).", "Measured on SiC (4H, P63mc): refractive index 2.659 (in the basal plane).", "Measured on SiC (moissanite, P63mc): refractive index 2.654 (single crystal, at 755 nm, along c)."], "ground_state": {"method": "r²SCAN", "program": "dft", "energy_above_hull_meV_per_atom": 0, "magnetic_order": "none"}, "notes_on_the_results": {"notes": ["The remaining notes are on the crystal's structure and ground state.", "One structure of this formula that might lie lower, SiC (a second form in space group R3m, with 98 atoms in its primitive cell), went uncalculated, so the energy above the hull may be too low."]}, "run_times": {"this_property": ["r²SCAN DFPT Raman tensors and χ⁽²⁾ with their ground state (16 atoms, 25 k-points, 338-point k-mesh for the density and further k-points of its own for the field's response): 47 s on 16 vCPUs (AMD EPYC)."]}}